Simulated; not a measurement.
{"formula": "Gd3BiO7", "space_group": "P-1", "property": "relaxed structure and formation energy", "method": {"name": "r²SCAN", "program": "dft", "known_error": "On oxides and halides in our tests, it missed measured formation enthalpies by 0.07 eV per atom and volumes by 1% on average. Its competing phases and elements may have used any of our builds. Put on one zero, their energies agreed within 0.13 meV per atom in nine of ten, but about one magnetic run in fifty ended in another state."}, "notes": ["A learned potential took the relaxation's first steps, and DFT finished it. No distortion of lower symmetry was looked for, except any that an order of spins or orbitals brings, so the crystal may be unstable against one.", "The values with spin–orbit coupling rest on a further run, with no atom moved and the spins started along c. All the others leave it out. In our tests on four compounds of Pb, formation energies lay 0.12 eV per atom below measured enthalpies on average without the coupling, and 0.03 below with it.", "The hull is built from a list of measured and predicted phases of these elements, in the same method. Most of those were relaxed by a learned potential and then loosely by DFT, which in a few left the potential's cell as it was.", "Without spin–orbit coupling, which lowers free atoms of Tl, Pb, Bi and Po, the cohesive energy is too high.", "A label such as Gd1 counts that element's sites, in the structure's order.", "The formation energy is relative to ferromagnetic hcp Gd, rhombohedral Bi and O₂ molecules.", "The gap in r²SCAN is typically 20 to 30% too narrow, by our tests.", "r²SCAN can choose the wrong magnetic order, or give one to a crystal that really has none."], "caution": "Some of these results are doubtful; see the notes after them.", "values": {"formation_energy_eV_per_atom": -2.914, "energy_above_hull_meV_per_atom": 0, "cohesive_energy_eV_per_atom": 6.03, "band_gap_eV": 1.87, "gap_is_direct": false, "least_direct_gap_eV": 1.93, "density_g_per_cm3": 8.34, "volume_Å3_per_atom": 14.36, "magnetic_order": "antiferromagnetic", "kind_of_order_is_decided_in_this_method": false, "net_moment_μB_per_formula_unit": 0.0, "formation_energy_with_spin_orbit_eV_per_atom": -2.871, "band_gap_with_spin_orbit_eV": 1.88, "dimensions_of_bonding": 3, "is_polar": false, "nearest_neighbours_Å": {"Bi–O": 2.06, "Gd–O": 2.24}, "neighbours": {"Gd1": "8 O at 2.25 to 2.81 Å [distorted GdO₈ cube]", "Gd2": "7 O at 2.33 to 2.56 Å", "Gd3": "7 O at 2.24 to 2.45 Å", "Bi1 and Bi2": "6 O at 2.06 to 2.15 Å [BiO₆ octahedron, angles 80 to 100°]", "O1, O2 and O4": "1 Bi at 2.06 to 2.15 Å and 3 Gd at 2.32 to 2.81 Å", "O3": "2 Bi at 2.12 and 2.14 Å (131° apart) and 2 Gd at 2.42 and 2.71 Å", "O5": "1 Bi at 2.09 Å and 3 Gd (1 at 2.32, 1 at 2.43 and 1 at 2.44 Å)", "O6": "4 Gd at 2.24 to 2.36 Å", "O7": "4 Gd at 2.24 to 2.33 Å"}, "shortest_distances_of_other_pairs_Å": {"Gd–Bi": 3.58, "Gd–Gd": 3.61, "Bi–Bi": 3.87}, "lowest_mixture_of_other_formulas": [{"formula": "Gd6BiO12", "space_group": "R-3", "share_of_atoms": 0.72, "formation_energy_eV_per_atom": -3.156, "structure_is_by_analogy": true}, {"formula": "GdBiO4", "space_group": "P2_1/c", "share_of_atoms": 0.204, "formation_energy_eV_per_atom": -2.158, "structure_is_by_analogy": true}, {"formula": "Gd3Bi5O12", "space_group": "I-43m", "share_of_atoms": 0.076, "formation_energy_eV_per_atom": -2.237, "structure_is_by_analogy": true}], "energy_above_that_mixture_meV_per_atom": -32}, "structure": {"cell": {"a": 6.574, "b": 6.568, "c": 7.737, "alpha": 73.08, "beta": 89.76, "gamma": 81.45}, "sites": [["Gd", "2i", 0.2626, 0.4791, 0.3855], ["Gd", "2i", 0.269, 0.4638, 0.8825], ["Gd", "2i", 0.4616, 0.9953, 0.252], ["Bi", "1a", 0, 0, 0], ["Bi", "1b", 0, 0, 0.5], ["O", "2i", 0.0691, 0.6571, 0.619], ["O", "2i", 0.0745, 0.6729, 0.0391], ["O", "2i", 0.1161, 0.9063, 0.2742], ["O", "2i", 0.294, 0.0714, 0.514], ["O", "2i", 0.2974, 0.0744, 0.9522], ["O", "2i", 0.4427, 0.3541, 0.1672], ["O", "2i", 0.4532, 0.3631, 0.6545]], "relaxed_in": "r²SCAN", "before_relaxation": {"source": "a guess, made by putting other elements into another crystal's structure, and relaxing or resizing it with learned potentials", "space_group": "P-1", "cell": {"a": 6.575, "b": 6.58, "c": 7.756, "alpha": 73.09, "beta": 89.76, "gamma": 81.56}, "sites": [["Gd", "2i", 0.2632, 0.4771, 0.3859], ["Gd", "2i", 0.2696, 0.464, 0.8822], ["Gd", "2i", 0.4615, 0.995, 0.2518], ["Bi", "1a", 0, 0, 0], ["Bi", "1b", 0, 0, 0.5], ["O", "2i", 0.0702, 0.6553, 0.6179], ["O", "2i", 0.0754, 0.6704, 0.0415], ["O", "2i", 0.1175, 0.9062, 0.2741], ["O", "2i", 0.2961, 0.0734, 0.5133], ["O", "2i", 0.2991, 0.076, 0.9517], ["O", "2i", 0.4433, 0.3533, 0.1667], ["O", "2i", 0.4541, 0.3632, 0.6549]]}}, "notes_on_the_results": {"notes": ["Through its 8 O, Gd1 shares edges with 9 Gd and 3 Bi. Through its 7 O, Gd2 shares edges with 8 Gd and 1 Bi, and corners with 1 Gd and 2 Bi. Through its 7 O, Gd3 shares edges with 7 Gd and 2 Bi, and corners with 1 Gd and 2 Bi. Through its 6 O, each Bi shares edges with 6 Gd, and corners with 4 Gd and 2 Bi (Bi–O–Bi 131°).", "An estimate puts this formula's other structure higher. It rests on a stored DFT result in the DFT code's r²SCAN+rVV10, shifted by a fit to the scale of the DFT code's r²SCAN. Only the shift depends on a structure that a learned potential relaxed. The nearest is in space group Cmcm, and is estimated to lie about 10 meV per atom higher.", "The relaxed crystal is itself among the listed phases, one built by analogy with a form of Gd₃TaO₇.", "The magnetic order is undecided, since the lowest states are too close to rank with confidence.", "The band gap is indirect, from a point near k = (−0.48, 0.1, 0.38) to Γ. The least direct gap lies at Γ. Here k is in the reciprocal axes of the conventional cell."]}, "run_times": {"relaxation_and_ground_state": ["The learned potential PET-OMat, first guess at the structure, which DFT may not use (22 atoms): 15 s on 4 vCPUs (AMD EPYC).", "r²SCAN single point, 53 runs (spin-polarised): from 7 s (22 atoms, 36 k-points, light settings) to 71 s (22 atoms, 140 k-points) on 16 vCPUs (AMD EPYC), summing to 15 min.", "r²SCAN relaxation (22 atoms, 36 k-points, spin-polarised, 6 steps): 19 s on 16 vCPUs (AMD EPYC).", "r²SCAN single point with band energies, 4 runs (22 atoms, spin-polarised): from 21 s (18 k-points, bands at 15 k-points) to 2.0 min (140 k-points, bands at 145 k-points) on 16 vCPUs (AMD EPYC), summing to 4.4 min.", "r²SCAN+SOC single point with band energies (22 atoms, 18 k-points, bands at 15 k-points): 4.3 min on 16 vCPUs (AMD EPYC).", "Together these used 6.3 vCPU-hours."]}}